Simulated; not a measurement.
{"formula": "Ca4MgZn", "space_group": "P4/mmm", "property": "Bader charges", "method": {"name": "r²SCAN, with Bader's analysis of the density", "program": "our DFT code", "known_error": "In our tests on over 100 crystals, our DFT code's and VASP's mean charges of an element differed by 0.01 e in the median, and by about 0.3 e at most, in perchlorates, where our DFT code's match a calculation with all the electrons."}, "notes": ["Sites are numbered by element in the order of the structure's list, and are given only where an element's atoms differ by 0.05 e or more.", "A Bader charge is not an oxidation state: in a salt it's usually smaller, and in an alloy it also counts how the atoms share the space.", "Our own script averages the atoms' charges, and gives any maximum of the density on a bond between two like atoms of a non-metal or metalloid to those atoms.", "Electrons between the atoms, as in an electride, count as an atom's unless the density has a maximum there."], "structure": {"cell": {"a": 3.79, "c": 13.662}, "sites": [["Ca", "2g", 0, 0, 0.3727], ["Ca", "2h", 0.5, 0.5, 0.156], ["Mg", "1a", 0, 0, 0], ["Zn", "1d", 0.5, 0.5, 0.5]], "relaxed_in": "r²SCAN", "starting_structure": "a calculated one from the Alexandria database"}, "values": {"mean_charges_e": {"Ca": 1.09, "Mg": -2.21, "Zn": -2.14}, "charges_of_unlike_sites_e": {"Ca1": 1.16, "Ca2": 1.02}, "mean_basin_volumes_Å3": {"Ca": 21.2, "Mg": 62.0, "Zn": 49.5}}, "ground_state": {"method": "r²SCAN", "program": "our DFT code", "energy_above_hull_meV_per_atom": 17, "magnetic_order": "none"}, "notes_on_the_results": {"notes": ["The remaining notes are on the crystal's structure and ground state.", "The crystal lies 17 meV per atom above another structure of this formula, one built by analogy with a form of Ca₄MgAu, in space group F-43m."]}, "run_times": {"this_property": ["Our DFT code, r²SCAN single point with Bader charges (6 atoms, 486 k-points): 16 s on 4 vCPUs (AMD EPYC)."]}}